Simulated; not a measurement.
{"fragment": "Mo(CH3C(CH2)(CH3)N)((CH3)3CN)(N(CH3)2)2", "formula": "MoC12H29N4", "face": "Mo(321)", "about": "Part of a network of reactions for the thermal atomic layer deposition of Mo on itself. The slab was cut from the crystal at rev-vdW-DF2's lattice (a = 3.149 Å), and is 8.2 Å thick, with its lowest 45% of atoms held. It has narrow (110) terraces, between close-packed steps. In rev-vdW-DF2's tests of this slab with Cl, CO and an adatom, a finer k-mesh than the energies' moved an energy of adsorption by up to 0.02 eV (0.9%), a wider cell (where the site was the same) by 0.010 eV (0.5%), and more held layers by 0.007 eV (0.4%), where the percentages are of those energies' mean size.", "method": "Plane-wave PAW DFT. rev-vdW-DF2 made the structures and vibrations, from starts that learned potentials proposed, and r²SCAN+rVV10, optB88-vdW and RPBE are single points on those structures. optB88-vdW is close kin to rev-vdW-DF2, so their agreement shows little, and RPBE has no dispersion, so it binds large fragments too weakly. A star marks what is adsorbed. Each fragment is alone in its cell on a clean face, where a film that grows is crowded and rough. Energies are electronic, with no zero-point energy unless they say so. The slab is Mo99, with its lowest 45 atoms held, in a cell of 1.67 nm² by 27.5 Å, with a dipole correction. Its k-mesh is 2×2 shifted for structures and 2×2 shifted for energies, which are extrapolated from a Gaussian smearing of 0.2 eV. Each energy had a search for lower electronic states. rev-vdW-DF2's also tested for a magnet, and the other methods have spin only where it found one. Free molecules and solids were relaxed in rev-vdW-DF2 too, in cells and meshes of their own, and each method has one cutoff for them and the slab. Atoms count as bonded within 1.22 times the sum of their covalent radii plus 0.1 Å, and hollows of different stacking aren't told apart. Wavenumbers are with the slab held still, so by the reduced mass the stretch of a bond to one of its atoms is too low, by up to about half where that atom is much the lighter.", "search": "The learned potential PET-MAD relaxed 112 starts, which were made by docking it at random sites. It then tried 96 changes to the lowest. Another learned potential relaxed 144 more starts. DFT relaxed 4 of the proposed structures.", "known_errors": ["Against 9 binding energies of H, O and small molecules on Ru, Rh and Ir, derived from measurements, the mean absolute error was 0.33 eV (29% of the mean size) in rev-vdW-DF2, 0.49 (43%) in r²SCAN+rVV10, 0.33 (29%) in optB88-vdW and 0.29 (25%) in RPBE. In rev-vdW-DF2, all of them were too strong. RPBE's error is mostly that of NH₃ and two alkanes, which it binds too weakly or not at all. In rev-vdW-DF2, 7 differences between them of over 0.2 eV (0.61 on average) were 25% off, and 100% had the right sign. So rev-vdW-DF2 missed our pass mark (0.2 eV and 25%, with differences under 50% off and 85% right in sign). Trends between faces are barely tested. No measured case had a halogen, a precursor or a large ligand, or was on Mo or a compound.", "In all 26 whole reactions that were checked against tabulated enthalpies (of metal halides, carbonyls and RuO₄), all four methods put the way from the gaseous precursor to the film too far uphill, by a mean 1.6 to 1.9 eV a molecule (47% to 57% of the mean size). Their spread doesn't show this error, and how it's shared among the steps is unknown.", "A random 75 early fragments were searched again, about three times as hard and from another seed. In rev-vdW-DF2 that found a state over 0.1 eV lower (3% of a mean formation energy) in 6 of them, by at most 0.8 eV. The larger ones among them had had about 50 to 65 starts on PET-MAD, where later ones have 112."], "first_starts_that_became_something_else_on_PET-MAD": {"Mo(CH3C(CH2)(CH3)N)((CH3)3CN)(N(CH3)2)* + N(CH3)2*": 24, "Mo((CH3)3CN)(N(CH3)2)2* + CH3C(CH2)(CH3)N*": 4, "Mo(CH3C(CH2)(CH3)N)(N(CH3)2)2* + (CH3)3CN*": 3, "Mo(cyclo[C(CH3)2CH2N])((CH3)3CN)(N(CH3)2)2*": 3, "others": 8}, "formation_energy_eV": {"reaction": "Mo(solid) + 12 CH4(g) + 4 NH3(g) → Mo(CH3C(CH2)(CH3)N)((CH3)3CN)(N(CH3)2)2* + 15.5 H2(g)", "rev-vdW-DF2": 5.47, "r²SCAN+rVV10": 6.2, "optB88-vdW": 5.13, "RPBE": 12.22, "range": "7.09 eV, 98% of their mean size (1.07 eV without RPBE)", "signs": "agree"}, "in_rev-vdW-DF2": {"bonded": "Mo to 5 Mo; C to 2 Mo; N to 1 Mo (×4); H to 1 Mo", "bonds_to_the_slab_Å": {"Mo1–Mo(s)": [2.81, 2.92, 2.93, 3.02, 3.12], "C2–Mo(s)": [2.37, 2.38], "N14–Mo(s)": [2.0], "N28–Mo(s)": [1.95], "H30–Mo(s)": [2.16], "N33–Mo(s)": [2.21], "N42–Mo(s)": [2.14]}, "own_bonds_Å": {"C2–C5": 1.56, "C5–C6": 1.55, "C5–C10": 1.54, "Mo1–N14": 2.02, "C5–N14": 1.5, "C15–C19": 1.55, "C19–C20": 1.55, "C19–C24": 1.54, "Mo1–N28": 2.11, "C19–N28": 1.49, "Mo1–N33": 2.27, "C29–N33": 1.46, "N33–C34": 1.46, "Mo1–N42": 2.25, "C38–N42": 1.45, "N42–C43": 1.48}, "bader_charge_e": -2.0, "bader_charges_e": {"Mo1": 1.22, "C2": -0.42, "C5": 0.34, "C6": 0.01, "C10": 0.02, "N14": -1.11, "C15": 0.01, "C19": 0.35, "C20": -0.01, "C24": 0.02, "N28": -1.14, "C29": 0.27, "N33": -1.09, "C34": 0.3, "C38": 0.3, "N42": -1.11, "C43": 0.29}, "work_function_eV": {"clean": 4.46, "with_it": 3.4}, "d_band_centre_of_the_bonded_atoms_when_clean_eV": -0.18, "largest_move_of_a_slab_atom_Å": 0.25, "wavenumbers_cm-1": "64 70 79 101 103 116 131 144 150 156 165 176 182 189 192 200 216 229 232 236 250 254 258 266 273 294 296 301 307 312 332 344 358 372 404 415 427 438 443 452 457 484 487 508 515 520 551 556 577 759 762 851 869 879 882 888 905 916 927 929 961 988 993 1002 1008 1010 1019 1037 1050 1072 1093 1110 1120 1125 1131 1134 1158 1165 1181 1185 1195 1294 1303 1321 1336 1337 1339 1350 1353 1359 1371 1387 1390 1400 1401 1423 1424 1427 1429 1430 1433 1434 1440 1441 1452 1456 1476 1478 1486 2493 2526 2634 2724 2783 2825 2862 2866 2874 2876 2886 2929 2931 2934 2941 2963 2970 2976 2991 2995 2999 3032 3041 3043 3050 3055 3068 3080 3106", "poses_and_their_eV_above_it_on_the_structures_mesh": [["Mo to 5 Mo; C to 2 Mo; N to 1 Mo (×4); H to 1 Mo", 0.0], ["Mo to 4 Mo; C to 3 Mo; H to 1 Mo; C to 1 Mo; N to 3 Mo; N to 2 Mo; N to 1 Mo", 0.32], ["Mo to 5 Mo; C to 3 Mo; C to 1 Mo (×2); N to 2 Mo; N to 1 Mo (×3)", 0.69]], "structure_Å": "Mo1 0.00 0.00 1.30; C2 -0.40 4.31 1.97; H3 -1.47 4.20 2.31; H4 -0.11 5.23 2.52; C5 0.44 3.10 2.47; C6 1.90 3.60 2.63; H7 1.89 4.58 3.14; H8 2.40 3.75 1.66; H9 2.51 2.92 3.23; C10 0.03 2.63 3.89; H11 0.28 3.41 4.62; H12 -1.04 2.42 3.98; H13 0.59 1.72 4.15; N14 0.33 1.98 1.47; C15 0.18 -3.68 3.68; H16 0.56 -4.28 2.84; H17 1.01 -3.21 4.20; H18 -0.31 -4.36 4.40; C19 -0.87 -2.65 3.18; C20 -2.13 -3.52 2.92; H21 -2.53 -3.93 3.86; H22 -2.95 -2.98 2.42; H23 -1.84 -4.41 2.31; C24 -1.12 -1.64 4.30; H25 -1.94 -0.94 4.07; H26 -1.36 -2.15 5.24; H27 -0.21 -1.04 4.47; N28 -0.44 -1.96 1.92; C29 -3.18 -0.68 1.65; H30 -4.23 -0.34 1.37; H31 -3.31 -0.94 2.72; H32 -2.89 -1.57 1.09; N33 -2.23 0.41 1.45; C34 -2.69 1.47 2.35; H35 -2.69 1.14 3.41; H36 -3.76 1.72 2.13; H37 -2.07 2.36 2.25; C38 3.04 0.66 2.19; H39 4.12 0.30 2.11; H40 2.87 1.49 1.51; H41 3.00 1.00 3.25; N42 2.11 -0.43 1.95; C43 2.41 -1.48 2.95; H44 1.97 -2.43 2.64; H45 2.02 -1.20 3.95; H46 3.50 -1.62 3.03; Mo(s) -0.21 -0.64 -1.43; Mo(s) -2.21 1.01 -0.67; Mo(s) 0.18 2.29 -0.50; Mo(s) 2.39 -1.34 0.03; Mo(s) -0.08 -2.70 0.16; Mo(s) -1.80 4.10 0.06; Mo(s) 0.55 5.33 0.05; Mo(s) -4.60 -0.35 -0.76"}, "doubts": ["Some of these results are doubtful; see the notes after them."], "notes_on_the_results": {"doubts": ["In DFT 1 of its 4 starts didn't stay whole, and the lowest of those became Mo(CH3C(CH2)(CH3)N)(N(CH3)2)* + (CH3)3CN* + N(CH3)2*, so this minimum may be a high and short-lived one, whose energy is no guide to how strongly the face binds it."]}, "run_times": ["a search for a fragment's poses with the learned potential PET-MAD (145 atoms): 1,942 s on 16 vCPUs (AMD EPYC).", "relaxations with a learned potential, and not DFT (145 atoms): 45 s on one shared H100.", "rev-vdW-DF2 relaxation of a slab, 5 runs (99 to 145 atoms): 82 to 1,142 s each on 16 vCPUs (AMD EPYC, Intel Xeon).", "rev-vdW-DF2 single point on a slab, with a search for lower electronic states, 3 runs (99 to 145 atoms): 55 to 1,048 s each on 16 vCPUs (AMD EPYC).", "r²SCAN+rVV10 single point on a slab, with a search for lower electronic states, 2 runs (99 to 145 atoms): 239 to 1,403 s each on 16 vCPUs (AMD EPYC, Intel Xeon).", "optB88-vdW single point on a slab, with a search for lower electronic states, 2 runs (99 to 145 atoms): 105 to 109 s each on 16 vCPUs (AMD EPYC, Intel Xeon).", "RPBE single point on a slab, with a search for lower electronic states, 2 runs (99 to 145 atoms): 40 to 247 s each on 16 vCPUs (AMD EPYC, Intel Xeon).", "rev-vdW-DF2 force constants of an adsorbate by finite differences in the DFT code, 8 runs (145 atoms): 1,098 to 3,856 s each on 16 vCPUs (AMD EPYC, Intel Xeon)."]}